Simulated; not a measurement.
{"material": "amorphous Si₅₇B₂₃La₂₀ oxide", "family": "silicate glasses and oxynitrides", "design": {"base": "Si", "second": "La", "second_percent": 20, "third": "B", "third_percent": 23, "fourth": null, "fourth_percent": 0, "nitrogen": 0}, "nominal_atomic_percent": {"B": 8.26, "La": 7.18, "O": 64.09, "Si": 20.47}, "method": "One cell of this glass, which learned potentials quenched from the melt and DFT then relaxed. One cell's values scatter about the glass's. Springs kept the hot anions from pairing. So fast a quench leaves more disorder than a real glass has, and the composition may really crystallise or unmix. VASP then calculated the cells in r²SCAN+rVV10 at one k-point, without spin. A cell counts as relaxed if no force is over 0.15 eV/Å. A learned potential proposes how the ions follow a strain or a field, and directions in which it slides are pinned. That can leave one cell's modulus a fifth too high. The moduli are Voigt's averages, an upper bound. Neighbours are counted within 1.32 times the cation's usual distance to its three nearest anions, and their means are over the cations. The mean bond length averages each kind of bond's median. The formation energy is from the elements' crystals and molecules, whose runs had their own cutoff and k-meshes, with no correction. The electrons' responses are plain r²SCAN's. The spectrum is of independent electrons on a finer mesh, with the empty bands raised by HSE06's shift. Tauc's line is fitted where α is 30,000 to 200,000 per cm, and no gap is given where it ends well below the cells' lowest transitions. The index is at 633 nm, from ε∞ in a finite field, with that spectrum's dispersion.", "check_against_measurements": {"summary": "Against measurements on dense films and bulk glasses of oxides and oxynitrides, this method's mean error, and its root-mean-square error in a change, were: density 1% low and 5% (45 cases); Young's modulus 18% low and 21% (29 cases); index 1% high and 3% (34 cases); dielectric constant κ 3% low and 37% (76 cases); Tauc gap 13% low and 23% (31 cases, and 1 with no value). Over amorphous materials of all sorts, they were 1% high and 2% for 50 bond lengths, and 1% high and 13% for 53 coordination numbers. No formation energy or thermal conductivity was compared.", "properties": {"density": {"bar": "met", "least_change_taken_as_resolved": "12%"}, "Young's modulus": {"bar": "missed, with an error in a change of 21% (23% among films), against a bar of 11% and 64% for predicting no change", "least_change_taken_as_resolved": "26%"}, "refractive index": {"bar": "missed, with an error in a change of 4.1% among films, against a bar of 3.5% and 19% for predicting no change", "least_change_taken_as_resolved": "7%"}, "dielectric constant κ": {"bar": "missed, with an error in a change of 37% (45% among films), against a bar of 15% and 90% for predicting no change", "least_change_taken_as_resolved": "45%"}, "Tauc gap": {"bar": "missed, with an error in a change of 23%, against a bar of 9% and 39% for predicting no change", "least_change_taken_as_resolved": "26%"}, "mean bond length": {"bar": "missed, with an error in a change of 2.7% among films, against a bar of 2% and 22% for predicting no change", "least_change_taken_as_resolved": "4%"}, "mean coordination number": {"bar": "missed, with an error in a change of 13% (15% among films), against a bar of 10% and 69% for predicting no change", "least_change_taken_as_resolved": "17%"}}}, "atoms_in_the_cell": {"B": 9, "La": 7, "O": 66, "Si": 21}, "density_g_per_cm3": 3.196, "youngs_modulus_gpa": 70.233, "mean_coordination": 4.351, "mean_bond_length_angstrom": 1.871, "formation_energy_ev_per_atom": -3.028, "static_dielectric_constant": 6.804, "refractive_index": 1.615, "tauc_gap_ev": 6.609, "bulk_modulus_gpa": 46.61, "shear_modulus_gpa": 28.119, "electronic_dielectric_constant": 2.576, "hse06_gap_between_levels_at_gamma_ev": 5.776, "failures": [], "structure_from_the_learned_potential": {"cubic_cell_side_angstrom": 11.215, "positions_angstrom": {"B": [[11.04, 9.956, 8.06], [10.401, 0.798, 6.79], [0.276, 6.242, 6.1], [7.133, 7.885, 4.446], [5.315, 0.236, 4.54], [8.114, 2.529, 2.416], [7.462, 4.568, 1.462], [7.825, 2.701, 0.005], [3.174, 2.409, 1.636]], "La": [[0.981, 8.538, 10.147], [7.738, 10.347, 6.694], [3.385, 9.996, 1.981], [10.543, 4.033, 0.128], [1.667, 9.353, 5.62], [10.252, 3.625, 4.956], [3.601, 5.737, 9.016]], "O": [[8.043, 1.923, 1.224], [6.492, 2.752, 10.735], [10.296, 11.077, 2.923], [4.333, 2.74, 0.993], [4.158, 3.011, 9.577], [10.747, 8.715, 4.112], [3.728, 8.77, 4.145], [2.646, 8.011, 0.899], [5.353, 9.978, 8.653], [1.463, 10.54, 0.222], [6.276, 8.662, 5.198], [4.275, 6.458, 2.355], [10.419, 10.554, 6.887], [1.749, 5.676, 1.691], [7.862, 8.377, 7.719], [1.073, 7.233, 6.311], [1.762, 5.001, 4.245], [7.643, 3.829, 2.613], [6.648, 5.631, 1.37], [4.82, 6.598, 5.326], [11.135, 4.02, 2.688], [8.77, 2.255, 10.197], [5.877, 4.592, 6.734], [2.178, 1.375, 9.988], [1.166, 9.697, 7.948], [3.001, 1.783, 7.529], [0.386, 1.468, 7.187], [10.165, 1.163, 5.328], [9.632, 6.8, 2.679], [5.502, 7.306, 8.186], [1.468, 9.989, 3.148], [2.639, 1.169, 1.384], [3.334, 8.186, 9.186], [4.996, 0.649, 10.547], [1.276, 6.209, 9.049], [10.444, 6.632, 0.115], [1.745, 2.838, 5.499], [0.293, 5.015, 6.804], [4.064, 8.8, 6.671], [10.492, 6.217, 5.085], [8.759, 1.983, 3.5], [7.157, 7.42, 10.122], [5.741, 0.245, 5.725], [6.82, 9.992, 10.829], [3.235, 4.932, 6.555], [3.691, 5.708, 11.156], [10.524, 4.296, 9.124], [5.843, 8.125, 1.109], [7.144, 0.583, 8.879], [1.863, 3.8, 8.743], [10.874, 8.828, 1.494], [4.888, 0.197, 3.349], [8.234, 10.721, 4.524], [7.643, 5.733, 8.174], [7.419, 3.092, 8.097], [6.664, 7.162, 3.409], [8.422, 7.823, 4.849], [2.234, 0.278, 5.507], [4.225, 4.003, 4.637], [8.44, 8.346, 0.963], [8.43, 4.331, 5.98], [10.352, 9.594, 9.141], [0.287, 1.961, 0.423], [9.217, 1.275, 7.583], [8.16, 4.154, 0.347], [2.532, 3.285, 2.447]], "Si": [[7.102, 8.479, 0.107], [4.511, 8.647, 8.244], [4.689, 8.215, 5.26], [6.075, 10.935, 9.761], [7.445, 4.438, 7.217], [9.823, 7.381, 4.168], [3.087, 6.5, 1.19], [4.728, 5.077, 5.773], [0.599, 4.878, 8.444], [5.819, 6.808, 2.086], [7.152, 7.227, 8.514], [11.16, 9.715, 2.819], [9.844, 7.568, 1.23], [4.995, 2.28, 10.8], [2.678, 4.101, 5.22], [1.454, 4.472, 2.717], [1.836, 1.461, 6.438], [8.23, 1.857, 8.723], [1.461, 0.925, 0.182], [9.328, 0.517, 4.047], [2.733, 2.441, 8.962]]}}, "structure_relaxed_by_dft": {"cubic_cell_side_angstrom": 11.216, "positions_angstrom": {"B": [[11.037, 9.965, 8.069], [10.405, 0.791, 6.786], [0.312, 6.225, 6.081], [7.127, 7.887, 4.439], [5.303, 0.261, 4.511], [8.086, 2.522, 2.435], [7.43, 4.565, 1.48], [7.822, 2.701, 0.018], [3.167, 2.42, 1.647]], "La": [[0.986, 8.533, 10.143], [7.718, 10.37, 6.677], [3.364, 10.007, 1.983], [10.534, 4.058, 0.126], [1.67, 9.34, 5.616], [10.275, 3.604, 4.967], [3.621, 5.725, 9.035]], "O": [[8.019, 1.915, 1.239], [6.489, 2.764, 10.745], [10.293, 11.086, 2.917], [4.332, 2.719, 0.997], [4.165, 3.015, 9.578], [10.717, 8.72, 4.117], [3.729, 8.775, 4.132], [2.637, 8.016, 0.9], [5.37, 9.977, 8.641], [1.451, 10.552, 0.224], [6.279, 8.68, 5.191], [4.242, 6.458, 2.367], [10.413, 10.549, 6.888], [1.703, 5.702, 1.715], [7.871, 8.405, 7.711], [1.127, 7.207, 6.284], [1.775, 5.013, 4.258], [7.594, 3.816, 2.632], [6.6, 5.615, 1.38], [4.835, 6.607, 5.326], [11.13, 4.011, 2.715], [8.773, 2.261, 10.216], [5.909, 4.609, 6.732], [2.186, 1.391, 10.009], [1.163, 9.693, 7.942], [3.013, 1.767, 7.536], [0.405, 1.463, 7.155], [10.142, 1.146, 5.329], [9.635, 6.784, 2.678], [5.522, 7.303, 8.178], [1.454, 9.98, 3.155], [2.614, 1.181, 1.411], [3.349, 8.177, 9.192], [5.0, 0.648, 10.532], [1.288, 6.2, 9.04], [10.428, 6.635, 0.109], [1.782, 2.834, 5.49], [0.322, 4.995, 6.79], [4.076, 8.802, 6.668], [10.512, 6.206, 5.081], [8.742, 1.978, 3.515], [7.178, 7.432, 10.115], [5.728, 0.278, 5.699], [6.824, 9.998, 10.836], [3.264, 4.934, 6.563], [3.638, 5.675, 11.177], [10.537, 4.279, 9.112], [5.81, 8.113, 1.078], [7.159, 0.586, 8.882], [1.878, 3.796, 8.728], [10.855, 8.828, 1.498], [4.889, 0.206, 3.316], [8.213, 10.698, 4.494], [7.682, 5.744, 8.173], [7.433, 3.096, 8.109], [6.643, 7.194, 3.386], [8.41, 7.774, 4.856], [2.268, 0.271, 5.49], [4.251, 4.018, 4.63], [8.413, 8.331, 0.993], [8.464, 4.316, 5.991], [10.366, 9.631, 9.174], [0.292, 2.001, 0.427], [9.244, 1.285, 7.601], [8.158, 4.161, 0.376], [2.543, 3.322, 2.445]], "Si": [[7.094, 8.478, 0.108], [4.524, 8.641, 8.242], [4.692, 8.223, 5.252], [6.088, 10.936, 9.755], [7.474, 4.441, 7.226], [9.819, 7.361, 4.173], [3.055, 6.499, 1.204], [4.756, 5.085, 5.774], [0.613, 4.866, 8.434], [5.786, 6.811, 2.081], [7.175, 7.239, 8.503], [11.144, 9.713, 2.824], [9.829, 7.566, 1.233], [4.999, 2.279, 10.803], [2.704, 4.109, 5.22], [1.443, 4.483, 2.735], [1.864, 1.454, 6.422], [8.251, 1.859, 8.734], [1.448, 0.938, 0.194], [9.31, 0.509, 4.04], [2.743, 2.437, 8.965]]}}, "run_times": ["melt and quench on the learned potential PET-MAD-S 1.6 (with VASP's single points, to correct its pressure), 6 runs (103 atoms): 3,793 to 8,701 s each on 4 vCPUs (AMD EPYC, Intel Xeon).", "r²SCAN+rVV10 relaxation in VASP, 6 runs (103 atoms): 337 to 1,125 s each on 16 vCPUs (AMD EPYC, Intel Xeon).", "r²SCAN response to a field in VASP, 4 runs (103 atoms): 2,185 to 2,773 s each on 16 vCPUs (AMD EPYC).", "r²SCAN response to a field in VASP (again, by damped steps, as the Born charges had missed their sum rule), 2 runs (103 atoms): 2,764 to 8,833 s each on 16 vCPUs (AMD EPYC).", "r²SCAN+rVV10 force constants in VASP, 4 runs (103 atoms): 484 to 867 s each on 16 vCPUs (AMD EPYC, Intel Xeon).", "r²SCAN+rVV10 elastic constants in VASP, 6 runs (103 atoms): 901 to 2,126 s each on 16 vCPUs (AMD EPYC).", "HSE06 levels in VASP, 4 runs (103 atoms): 226 to 323 s each on 16 vCPUs (AMD EPYC).", "r²SCAN optical spectrum in VASP, 4 runs (103 atoms): 789 to 1,058 s each on 16 vCPUs (AMD EPYC)."]}